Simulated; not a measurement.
{"material": "amorphous Sb₄₉Si₁₁Te₄₀", "family": "selector and phase-change alloys", "design": {"base": "Sb", "second": "Si", "second_percent": 11, "third": "Te", "third_percent": 40, "fourth": null, "fourth_percent": 0}, "nominal_atomic_percent": {"Sb": 49.0, "Si": 11.0, "Te": 40.0}, "method": "One cell of this glass, which learned potentials quenched from the melt and DFT then relaxed. One cell's values scatter about the glass's. The melts were cooled under a load, which was chosen to bring six trial glasses near their measured densities. So fast a quench leaves more disorder than a real glass has, and the composition may really crystallise or unmix. VASP then calculated the cells in r²SCAN+rVV10 at one k-point, without spin. A cell counts as relaxed if no force is over 0.15 eV/Å. A learned potential proposes how the ions follow a strain or a field, and directions in which it slides are pinned. That can leave one cell's modulus a fifth too high. The moduli are Voigt's averages, an upper bound. Neighbours are counted within 0.4 Å of the sum of their covalent radii but not across four-membered rings, and their means are over the atoms. The mean bond length averages each kind of bond's median. The formation energy is from the elements' crystals and molecules, whose runs had their own cutoff and k-meshes, with no correction. The electrons' responses are plain r²SCAN's. The spectrum is of independent electrons on a finer mesh, with the empty bands raised by HSE06's shift. Tauc's line is fitted where α is 100,000 to 400,000 per cm. The index is at 1550 nm, from that spectrum alone. The index leaves out the defects' absorption, below the Tauc gap or under 0.25 eV in r²SCAN. A nearly gapless cell's index can be a fifth from the others'.", "check_against_measurements": {"summary": "Against measurements on chalcogenide films and glasses, this method's mean error, and its root-mean-square error in a change, were: density 3% low and 4% (32 cases, and 1 with no value); Young's modulus 14% low and 20% (32 cases); index 7% high and 11% (18 cases); dielectric constant κ 4% high and 24% (8 cases, and 2 with no value); Tauc gap 22% low and 29% (27 cases). Over amorphous materials of all sorts, they were 1% high and 2% for 50 bond lengths, and 1% high and 13% for 53 coordination numbers. Between like materials the Tauc gap did no better than predicting no change. There were too few cases to judge dielectric constant κ. No formation energy or thermal conductivity was compared.", "properties": {"density": {"bar": "met", "least_change_taken_as_resolved": "10%"}, "Young's modulus": {"bar": "missed, with an error in a change of 20%, against a bar of 13% and 44% for predicting no change", "least_change_taken_as_resolved": "22%"}, "refractive index": {"bar": "missed, with an error in a change of 11%, against a bar of 3.5% and 22% for predicting no change", "least_change_taken_as_resolved": "13%"}, "mean bond length": {"bar": "missed, with an error in a change of 2.7% among films, against a bar of 2% and 22% for predicting no change", "least_change_taken_as_resolved": "4%"}, "mean coordination number": {"bar": "missed, with an error in a change of 13% (15% among films), against a bar of 10% and 69% for predicting no change", "least_change_taken_as_resolved": "17%"}}, "failed": {"Tauc gap, between like materials": "an error in a change of 29%, against a bar of 9% and 24% for predicting no change"}}, "atoms_in_the_cell": {"Sb": 50, "Si": 11, "Te": 41}, "density_g_per_cm3": 5.619, "youngs_modulus_gpa": 25.093, "mean_coordination": 2.863, "mean_bond_length_angstrom": 2.8, "formation_energy_ev_per_atom": 0.056, "bulk_modulus_gpa": 19.424, "shear_modulus_gpa": 9.766, "failures": [], "structure_from_the_learned_potential": {"cubic_cell_side_angstrom": 14.947, "positions_angstrom": {"Sb": [[4.429, 10.245, 10.283], [1.029, 6.193, 14.388], [1.093, 13.705, 8.497], [13.408, 12.803, 6.599], [2.542, 7.749, 5.536], [5.169, 13.983, 2.277], [0.223, 3.018, 5.47], [0.025, 6.431, 10.999], [5.597, 11.921, 7.98], [10.674, 6.436, 12.582], [5.357, 2.089, 5.582], [6.0, 3.029, 8.385], [2.314, 14.716, 14.624], [8.055, 3.384, 3.848], [8.618, 2.049, 10.016], [7.812, 12.749, 12.172], [3.988, 4.831, 11.96], [9.891, 4.904, 9.68], [7.758, 2.64, 12.705], [3.739, 3.058, 14.263], [11.329, 7.231, 8.324], [5.409, 0.963, 13.066], [12.231, 2.134, 2.605], [8.733, 7.536, 2.479], [9.463, 8.126, 5.256], [12.513, 3.698, 9.739], [12.301, 0.221, 8.41], [4.364, 7.941, 1.519], [6.921, 14.337, 4.601], [10.997, 5.741, 5.709], [7.009, 6.36, 6.347], [6.83, 5.186, 11.74], [14.686, 1.126, 14.587], [13.069, 4.796, 12.356], [6.156, 6.399, 3.244], [0.752, 11.695, 5.145], [1.392, 0.436, 4.712], [10.597, 13.549, 1.559], [14.884, 1.12, 9.621], [10.227, 5.047, 2.673], [11.346, 10.596, 3.278], [8.283, 11.1, 7.314], [3.075, 0.508, 7.045], [7.235, 10.099, 11.065], [2.675, 9.501, 3.321], [12.306, 8.924, 5.429], [13.538, 5.386, 0.862], [11.718, 2.358, 14.666], [2.495, 10.373, 14.501], [8.283, 11.76, 4.494]], "Si": [[8.814, 13.353, 8.553], [5.107, 8.301, 8.696], [0.627, 8.613, 0.185], [13.613, 9.062, 13.976], [0.344, 8.734, 2.473], [4.91, 5.095, 7.304], [0.653, 11.45, 12.944], [1.278, 13.62, 12.496], [6.191, 8.962, 13.218], [13.778, 8.602, 11.67], [6.533, 10.713, 14.756]], "Te": [[1.525, 3.049, 7.96], [13.984, 6.347, 8.31], [14.135, 11.056, 2.712], [0.657, 9.424, 6.79], [6.096, 10.492, 2.243], [13.236, 14.468, 2.194], [7.207, 6.818, 14.08], [14.047, 6.75, 3.392], [4.059, 2.422, 10.352], [9.266, 0.862, 3.18], [6.785, 0.663, 0.653], [12.568, 2.029, 6.157], [11.246, 1.418, 10.931], [0.055, 2.979, 1.93], [9.569, 4.179, 14.938], [1.357, 2.644, 12.721], [11.351, 8.799, 11.028], [6.183, 3.964, 1.784], [8.942, 4.162, 6.904], [13.289, 11.553, 14.027], [7.467, 7.462, 8.969], [6.56, 14.184, 9.462], [8.982, 11.183, 14.34], [12.043, 10.584, 7.718], [5.065, 8.958, 6.211], [10.364, 12.739, 10.394], [2.98, 13.621, 10.682], [0.351, 10.37, 10.682], [4.304, 12.979, 5.691], [10.466, 14.87, 14.036], [10.952, 12.97, 4.862], [3.428, 6.425, 8.853], [5.148, 12.475, 13.622], [3.527, 1.358, 3.034], [3.722, 4.399, 5.192], [2.772, 5.492, 1.497], [1.96, 12.567, 1.454], [11.683, 7.845, 0.072], [3.849, 8.276, 12.49], [13.917, 14.429, 11.947], [9.468, 0.308, 7.078]]}}, "structure_relaxed_by_dft": {"cubic_cell_side_angstrom": 15.091, "positions_angstrom": {"Sb": [[4.523, 10.258, 10.416], [0.94, 6.276, 14.57], [1.09, 14.021, 8.514], [13.849, 12.993, 6.82], [2.591, 7.839, 5.595], [5.284, 14.142, 2.236], [0.348, 3.088, 5.578], [15.083, 6.456, 11.242], [5.52, 12.065, 7.958], [10.713, 6.727, 12.72], [5.263, 2.168, 5.541], [5.991, 3.075, 8.389], [2.338, 14.808, 14.805], [8.223, 3.574, 3.834], [8.612, 2.126, 10.103], [7.731, 12.81, 12.23], [4.033, 4.719, 12.019], [9.731, 4.831, 9.798], [7.876, 2.655, 12.832], [3.827, 2.896, 14.3], [11.878, 7.207, 8.039], [5.638, 0.839, 13.125], [12.392, 2.14, 2.612], [8.847, 7.678, 2.511], [9.624, 8.129, 5.347], [12.456, 3.783, 9.86], [12.472, 0.232, 8.407], [4.384, 8.022, 1.459], [6.994, 14.644, 4.594], [11.106, 5.666, 5.703], [7.045, 6.334, 6.404], [6.884, 5.209, 11.942], [14.856, 1.111, 14.717], [12.997, 4.923, 12.475], [6.197, 6.568, 3.249], [1.025, 11.84, 5.271], [1.465, 0.46, 4.858], [10.674, 13.565, 1.705], [14.972, 1.188, 9.835], [10.342, 5.187, 2.558], [11.408, 10.822, 3.059], [8.227, 11.281, 7.367], [3.249, 0.678, 7.135], [7.328, 10.086, 11.23], [2.681, 9.557, 3.315], [12.431, 9.053, 5.84], [13.703, 5.407, 0.992], [11.799, 2.321, 14.774], [2.467, 10.459, 14.676], [8.294, 12.034, 4.583]], "Si": [[8.826, 13.522, 8.601], [5.169, 8.336, 8.721], [0.552, 8.719, 0.237], [13.716, 9.161, 14.125], [0.29, 8.827, 2.536], [4.851, 5.085, 7.251], [0.632, 11.554, 13.14], [1.248, 13.731, 12.656], [6.233, 8.973, 13.369], [13.915, 8.706, 11.817], [6.508, 10.763, 14.891]], "Te": [[1.698, 3.022, 8.059], [14.58, 6.48, 8.434], [14.246, 11.133, 2.981], [0.939, 9.644, 6.997], [6.13, 10.511, 2.239], [13.278, 14.576, 2.308], [7.145, 6.812, 14.336], [14.221, 6.79, 3.5], [4.157, 2.335, 10.445], [9.29, 1.044, 3.231], [6.922, 0.674, 0.63], [12.769, 2.291, 6.381], [11.319, 1.399, 10.909], [0.064, 2.959, 1.968], [9.667, 4.254, 15.06], [1.3, 2.734, 12.933], [11.507, 8.928, 11.078], [6.226, 4.052, 1.899], [9.08, 4.151, 7.074], [13.391, 11.652, 14.177], [7.546, 7.549, 8.966], [6.508, 14.287, 9.441], [8.943, 11.344, 14.436], [12.322, 10.957, 7.98], [5.2, 8.899, 6.185], [10.282, 12.997, 10.571], [2.843, 13.6, 10.734], [0.391, 10.442, 10.866], [4.418, 13.114, 5.596], [10.548, 14.959, 14.251], [10.947, 12.964, 4.926], [3.457, 6.464, 8.862], [5.058, 12.486, 13.77], [3.465, 1.299, 3.007], [3.612, 4.468, 5.091], [2.945, 5.44, 1.224], [1.951, 12.641, 1.481], [11.803, 7.887, 0.07], [3.9, 8.339, 12.523], [14.039, 14.559, 12.046], [9.684, 0.167, 7.02]]}}, "run_times": ["melt and quench on a learned NEP in LAMMPS, and an anneal on PET-MAD-S 1.6, 6 runs (98 to 102 atoms): 1,244 to 1,306 s each on 4 vCPUs (AMD EPYC).", "r²SCAN+rVV10 relaxation in VASP, 6 runs (98 to 102 atoms): 527 to 1,516 s each on 16 vCPUs (AMD EPYC).", "r²SCAN response to a field in VASP (98 atoms): 13,899 s on 16 vCPUs (AMD EPYC).", "r²SCAN+rVV10 elastic constants in VASP, 6 runs (98 to 102 atoms): 1,017 to 1,849 s each on 16 vCPUs (AMD EPYC).", "HSE06 levels in VASP, 4 runs (98 to 102 atoms): 159 to 242 s each on 16 vCPUs (AMD EPYC).", "r²SCAN optical spectrum in VASP, 4 runs (98 to 102 atoms): 615 to 1,364 s each on 16 vCPUs (AMD EPYC).", "r²SCAN response to a field in VASP, with no result, 3 runs: 116 to 132 s each on 16 vCPUs (AMD EPYC)."]}